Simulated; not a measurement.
{"formula": "TiMnFeAl", "space_group": "F-43m", "property": "magnetic moments under pressure", "method": {"name": "r²SCAN, from cells of slightly less and more volume with the shape and atoms relaxed, at 0 K", "program": "dft", "known_error": "In our tests of r²SCAN on three strongly magnetic metals, the net moment's fall with pressure was within 12% of the measured one in two of them, but three times too small in YFe₂, and in 29 crystals whose d ln m/d ln V was 1 or more, another meta-GGA found no magnetic order in half, and typically differed by a factor of two in the rest."}, "notes": ["The remaining notes are on the crystal's structure and ground state.", "r²SCAN puts the magnetic metals Cr, Fe and Co too low in energy beside many of their compounds, so one that has been made can seem unstable, most of all where that element is among its competing phases.", "r²SCAN can give a metal moments that are too large, or that the real one lacks, and can choose the wrong order."], "values": {"log_moment_slope_with_log_volume": 1.3, "hydrostatic_bulk_modulus_GPa": 113}, "structure": {"cell": {"a": 6.037}, "sites": [["Ti", "4a", 0, 0, 0], ["Mn", "4c", 0.25, 0.25, 0.25], ["Fe", "4d", 0.75, 0.75, 0.75], ["Al", "4b", 0.5, 0.5, 0.5]], "relaxed_in": "r²SCAN", "starting_structure": "a calculated one from the Open Quantum Materials Database"}, "ground_state": {"method": "r²SCAN", "program": "dft", "energy_above_hull_meV_per_atom": 5, "magnetic_order": "ferrimagnetic"}, "notes_on_the_results": {"notes": ["With 2% less and more volume (steps of 0.02 in ln V), and the shape and atoms relaxed, in the same magnetic order, the pressure changes by +2.37 and −2.13 GPa, which is a bulk modulus of 113 GPa.", "The integral of the spin density's size, which is 1.83 μB per atom, changes by −2.62% when squeezed and by +2.58% when stretched, so d ln m/d ln V is 1.30. The net moment changes by −0.057 and +0.069 μB per formula unit."]}, "run_times": {"this_property": ["r²SCAN relaxation in a fixed cell, 3 runs (4 atoms, 16×16×16 k-mesh, spin-polarised, 1 step): 8 to 9 s each on 16 vCPUs (AMD EPYC), summing to 25 s."]}}